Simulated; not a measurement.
{"series": "Defects on O's site in monoclinic HfO2, at a charge of +5, as scatterers of heat", "what_changes": "the guest", "about": "These values are gathered from the members' own records, and the series may have further members that aren't given here. A pair of members is compared in the methods that have both. The methods disagree on it if two put it in opposite orders, each by more than any stated margin, and it's otherwise too close to tell if one is within that margin. Signs are counted likewise. A percentage is null where the mean size is within the margin. Agreement between methods doesn't show that they're right.", "quantities": [{"quantity": "the thermal resistivity that 1e20 defects per cm³ add at 300 K, in m K/kW", "methods_and_checks": ["Each value is from VASP's force constants in that method, our T-matrix for one defect, and phono3py's Boltzmann equation, with our own sum over the three lowest branches. HSE06 and PBEsol take part of their force constants from r²SCAN, so the three aren't independent. Scattering by free carriers is left out, and for dopants that give them the measured added resistivity is typically four times r²SCAN's. For other impurities r²SCAN's is typically off by a factor of 1.6, either way. Both missed our pass mark of 1.5. Defects nearly always lower the conductivity, so the tally of signs says little here."], "members": [{"member": "P", "note": "It's at 4e (0.4295, 0.1655, 0.6568). In r²SCAN the guest has moved 1.3 Å off the site of the O that it replaces, so it isn't a plain substitution, and is more like an interstitial beside a vacancy.", "r²SCAN": 37.2, "HSE06": 38.1, "PBEsol": 38.5}, {"member": "As", "note": "It's at 4e (0.4295, 0.1655, 0.6568). In r²SCAN the guest has moved 1.9 Å off the site of the O that it replaces, so it isn't a plain substitution, and is more like an interstitial beside a vacancy.", "r²SCAN": 44.0, "HSE06": 43.0, "PBEsol": 44.5}], "agreement": {"all methods": {"on_each_member's_sign": {"agree": 2, "disagree": 0}, "on_each_pair's_order": {"agree": 1, "disagree": 0}}, "HSE06 against r²SCAN": {"on_each_member's_sign": {"agree": 2, "disagree": 0}, "on_each_pair's_order": {"agree": 1, "disagree": 0}, "mean_difference": -0.05, "mean_absolute_difference_as_percent_of_the_mean_size": 2.3, "mean_absolute_difference_in_changes_between_members_as_percent_of_their_mean_size": 27.9}, "PBEsol against r²SCAN": {"on_each_member's_sign": {"agree": 2, "disagree": 0}, "on_each_pair's_order": {"agree": 1, "disagree": 0}, "mean_difference": 0.9, "mean_absolute_difference_as_percent_of_the_mean_size": 2.2, "mean_absolute_difference_in_changes_between_members_as_percent_of_their_mean_size": 11.8}}}, {"quantity": "the fall in the conductivity, as a mean over directions, at 300 K with 1e20 defects per cm³, in per cent", "methods_and_checks": ["Each value is from VASP's force constants in that method, our T-matrix for one defect, and phono3py's Boltzmann equation, with our own sum over the three lowest branches. HSE06 and PBEsol take part of their force constants from r²SCAN, so the three aren't independent. Scattering by free carriers is left out, and for dopants that give them the measured added resistivity is typically four times r²SCAN's. For other impurities r²SCAN's is typically off by a factor of 1.6, either way. Both missed our pass mark of 1.5. Defects nearly always lower the conductivity, so the tally of signs says little here."], "members": [{"member": "P", "note": "It's at 4e (0.4295, 0.1655, 0.6568). In r²SCAN the guest has moved 1.3 Å off the site of the O that it replaces, so it isn't a plain substitution, and is more like an interstitial beside a vacancy.", "r²SCAN": 32.7, "HSE06": 33.2, "PBEsol": 33.7}, {"member": "As", "note": "It's at 4e (0.4295, 0.1655, 0.6568). In r²SCAN the guest has moved 1.9 Å off the site of the O that it replaces, so it isn't a plain substitution, and is more like an interstitial beside a vacancy.", "r²SCAN": 36.5, "HSE06": 35.9, "PBEsol": 37.0}], "agreement": {"margin": 1.0, "all methods": {"on_each_member's_sign": {"agree": 2, "disagree": 0}, "on_each_pair's_order": {"agree": 1, "disagree": 0}}, "HSE06 against r²SCAN": {"on_each_member's_sign": {"agree": 2, "disagree": 0}, "on_each_pair's_order": {"agree": 1, "disagree": 0}, "mean_difference": -0.05, "mean_absolute_difference_as_percent_of_the_mean_size": 1.6, "mean_absolute_difference_in_changes_between_members_as_percent_of_their_mean_size": 28.9}, "PBEsol against r²SCAN": {"on_each_member's_sign": {"agree": 2, "disagree": 0}, "on_each_pair's_order": {"agree": 1, "disagree": 0}, "mean_difference": 0.75, "mean_absolute_difference_as_percent_of_the_mean_size": 2.2, "mean_absolute_difference_in_changes_between_members_as_percent_of_their_mean_size": 13.2}}}, {"quantity": "the guest's mean stiffness against being moved alone, as a change in per cent from that of the atom that it replaces", "methods_and_checks": ["Each value is from VASP's force constants in that method, our T-matrix for one defect, and phono3py's Boltzmann equation, with our own sum over the three lowest branches. HSE06 and PBEsol take part of their force constants from r²SCAN, so the three aren't independent. Scattering by free carriers is left out, and for dopants that give them the measured added resistivity is typically four times r²SCAN's. For other impurities r²SCAN's is typically off by a factor of 1.6, either way. Both missed our pass mark of 1.5."], "members": [{"member": "P", "note": "It's at 4e (0.4295, 0.1655, 0.6568). In r²SCAN the guest has moved 1.3 Å off the site of the O that it replaces, so it isn't a plain substitution, and is more like an interstitial beside a vacancy.", "r²SCAN": 163.0, "HSE06": 171.0, "PBEsol": 150.0}, {"member": "As", "note": "It's at 4e (0.4295, 0.1655, 0.6568). In r²SCAN the guest has moved 1.9 Å off the site of the O that it replaces, so it isn't a plain substitution, and is more like an interstitial beside a vacancy.", "r²SCAN": 66.0, "HSE06": 72.0, "PBEsol": 54.0}], "agreement": {"margin": 2.0, "all methods": {"on_each_member's_sign": {"agree": 2, "disagree": 0}, "on_each_pair's_order": {"agree": 1, "disagree": 0}}, "HSE06 against r²SCAN": {"on_each_member's_sign": {"agree": 2, "disagree": 0}, "on_each_pair's_order": {"agree": 1, "disagree": 0}, "mean_difference": 7.0, "mean_absolute_difference_as_percent_of_the_mean_size": 6.1, "mean_absolute_difference_in_changes_between_members_as_percent_of_their_mean_size": 2.1}, "PBEsol against r²SCAN": {"on_each_member's_sign": {"agree": 2, "disagree": 0}, "on_each_pair's_order": {"agree": 1, "disagree": 0}, "mean_difference": -12.5, "mean_absolute_difference_as_percent_of_the_mean_size": 10.9, "mean_absolute_difference_in_changes_between_members_as_percent_of_their_mean_size": 1.0}}}]}